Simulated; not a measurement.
{"formula": "SrBeF4", "space_group": "P2_1/c", "property": "Bader charges", "method": {"name": "r²SCAN, with Bader's analysis of the density", "program": "our DFT code", "known_error": "In our tests on over 100 crystals, our DFT code's and VASP's mean charges of an element differed by 0.01 e in the median, and by about 0.3 e at most, in perchlorates, where our DFT code's match a calculation with all the electrons."}, "notes": ["A Bader charge is not an oxidation state: in a salt it's usually smaller, and in an alloy it also counts how the atoms share the space.", "Our own script averages the atoms' charges, and gives any maximum of the density on a bond between two like atoms of a non-metal or metalloid to those atoms.", "The remaining notes are on the crystal's structure and ground state.", "The gap of a halide in r²SCAN is typically 25 to 35% too narrow, by our tests."], "structure": {"cell": {"a": 5.315, "b": 8.209, "c": 8.572, "beta": 127.76}, "sites": [["Sr", "4e", 0.0357, 0.1907, 0.3334], ["Be", "4e", 0.4318, 0.5475, 0.6835], ["F", "4e", 0.2064, 0.0889, 0.6794], ["F", "4e", 0.2395, 0.6811, 0.528], ["F", "4e", 0.3036, 0.5464, 0.8047], ["F", "4e", 0.4105, 0.1221, 0.1009]], "relaxed_in": "r²SCAN", "starting_structure": "a calculated one from the Materials Project"}, "values": {"mean_charges_e": {"Sr": 1.76, "Be": 1.78, "F": -0.88}, "mean_basin_volumes_Å3": {"Sr": 16.3, "Be": 1.3, "F": 14.1}}, "ground_state": {"method": "r²SCAN", "program": "our DFT code", "energy_above_hull_meV_per_atom": 7, "magnetic_order": "none"}, "notes_on_the_results": {"notes": ["The remaining notes are on the crystal's structure and ground state.", "The crystal lies 7 meV per atom above another structure of this formula, one built by analogy with a form of SrBeH₄, in space group P2_1/c too but with its atoms arranged differently."]}, "run_times": {"this_property": ["Our DFT code, r²SCAN single point with Bader charges (24 atoms, 120 k-points): 9 s on 16 vCPUs (AMD EPYC)."]}}